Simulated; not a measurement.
{"formula": "CdSnAs2", "space_group": "I-42d", "property": "the band gap in the modified Becke–Johnson potential, a semilocal stand-in for a hybrid", "method": {"name": "the mBJ potential, starting from the crystal as relaxed in r²SCAN+rVV10", "program": "VASP 6.6.1", "run_in": "mBJ", "in_general": "Tran and Blaha's potential (2009) is made for gaps. It is self-consistent on the ground state's structure and magnetic order, without spin–orbit coupling. In our tests against measured gaps, it erred by 0.2 eV without bias for 29 common s–p semiconductors, where r²SCAN was 0.55 too low. mBJ averaged 0.7 too low for wide-gap insulators, 0.4 for empty d shells and 1.3 for copper(I). Open d shells can be far off. VASP gives the potential and its levels, and our own scripts find the band edges.", "caveats": ["The authors of mBJ fitted its two parameters to the measured band gaps of 23 solids, and this crystal may have been among them."]}, "structure": {"cell": {"a": 6.115, "c": 11.967}, "sites": [["Cd", "4a", 0, 0, 0], ["Sn", "4b", 0, 0, 0.5], ["As", "8d", 0.2541, 0.25, 0.125]], "relaxed_in": "r²SCAN+rVV10", "starting_structure": "a calculated one from the Materials Project"}, "values": {"band_gap_in_mBJ_in_eV": 0.36, "excess_of_the_least_direct_gap_over_the_band_gap_in_mBJ_in_eV": 0}, "notes_on_the_results": {"notes": ["Band gap in mBJ, by VASP, on the structure that r²SCAN+rVV10 gave: 0.36 eV, direct, at Γ.", "The potential's strength c, which follows from the cell's mean of |∇ρ|/ρ, is 1.23. Becke and Johnson's own potential has c = 1.", "Band gap in r²SCAN+rVV10 itself, by our DFT code in the ground state: none, or under 0.05 eV, as the valence and conduction bands touch or nearly do. The valence bands' top is at a point near k = (0.03, 0, 0), and the conduction bands' bottom at Γ. The bands cross or nearly do, for instance at a point near k = (0.01, 0, 0). Here k is in the reciprocal axes of the conventional cell."]}, "run_times": {"this_calculation": ["VASP, mBJ ground state and band-edge search (8 atoms, 5×5×5 k-mesh): 84 s on 16 vCPUs (AMD EPYC)."]}}